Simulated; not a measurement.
{"formula": "V6MnGe", "space_group": "Pm-3", "property": "optical response and colour of a metal", "method": {"name": "r²SCAN", "program": "dft", "known_error": "In our tests on 21 metals, its reflectance near 633 nm missed the measured one by 4 percentage points in the median, but by 19 to 28 in copper, TiN and AuAl₂, and in an earlier test by 38 in VN."}, "notes": ["The spectrum is that of independent particles, without local fields or spin–orbit coupling. The free electrons' damping isn't calculated, but taken as 0.1 eV. The transitions between bands are smeared by 0.1 eV, and their lifetimes, which would smooth peaks and dips, are left out.", "A reflectance is a flat surface's at normal incidence, and the colour is that of its mirror reflection in daylight. They and ε are means over polarisations. The film is free-standing and has that mean ε, and the sunlight is AM1.5G. The sphere is far smaller than the wavelength, and a value for a range is a mean over photon energy.", "These are the figures of the magnetic order that is given, and can change much with that order. The plasma energy and colour can be far off if the moments are false.", "The lowest plasmon is taken as the first energy at which ε₁ rises through zero with an ε₂ under 2, or under 5 if that zero is sharp. The strongest peak of energy loss can lie far higher. Over 8 eV ε₁ often grazes zero, so the plasmon can be many eV wide, and another zero could have counted. Its energy hasn't been tested against measurement.", "The remaining notes are on the crystal's structure and ground state.", "r²SCAN can give a metal moments that are too large, or that the real one lacks, and can choose the wrong order."], "values": {"unscreened_plasma_energy_of_free_electrons_eV": 3.08, "lowest_plasmon_eV": 21.45, "interband_onset_eV": null, "reflectance_percent": {"450 nm": 56, "550 nm": 63, "633 nm": 64, "650 nm": 64}, "permittivity_at_633_nm": {"ε1": -6.2, "ε2": 29}, "interband_ε2": {"0.5 eV": 95, "0.75 eV": 84, "1 eV": 66, "1.25 eV": 57, "1.5 eV": 50, "2 eV": 29, "3 eV": 20, "5 eV": 11}, "plasmonic_quality_−ε1/ε2_at_633_nm": 0.21, "colour_CIELAB": {"L*": 83, "a*": -1, "b*": 5, "C*": 5}, "sunlight_absorbed_by_an_opaque_piece_percent": 34, "daylight_through_a_10_nm_film_percent": 16, "absorption_of_a_small_sphere_in_water_um2_per_um3": {"400 to 700 nm": 11, "700 to 1350 nm": 2.8}, "mean_interband_ε2_from_800_to_2500_nm": 69}, "structure": {"cell": {"a": 4.713}, "sites": [["V", "6f", 0.2435, 0, 0.5], ["Mn", "1a", 0, 0, 0], ["Ge", "1b", 0.5, 0.5, 0.5]], "relaxed_in": "r²SCAN", "starting_structure": "a calculated one from the Alexandria database"}, "ground_state": {"method": "r²SCAN", "program": "dft", "energy_above_hull_meV_per_atom": 28, "magnetic_order": "ferrimagnetic"}, "notes_on_the_results": {"notes": ["The mean ε₁ first rises through zero at 0.33 eV, but with an ε₂ of 142 that is too damped to count as a plasmon. The lowest zero that is sharp, or has little loss, is the plasmon at 21.45 eV.", "The mean ε₂ of the transitions between bands is already over 1 at 0.3 eV, the lowest energy that is looked at, so no onset is given. A clear window, in which it stays under 1 just above the plasmon, is looked for only where the plasmon lies under 5 eV.", "The absorption of a small sphere of it in water has no strong, clear peak between 0.5 and 5 eV, but rises to 48 μm² per μm³ by 5 eV. The sphere's plasmon needs ε₁ near −3.5 and a small ε₂."]}, "run_times": {"this_property": ["r²SCAN single point with independent-particle optics (8 atoms, 864 k-points, 69 empty bands, k·p interpolation between the k-points, spin-polarised): 11 min on 4 vCPUs (AMD EPYC)."]}}